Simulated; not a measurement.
{"formula": "TaCoRhGa", "space_group": "F-43m", "property": "optical response and colour of a metal", "method": {"name": "r²SCAN", "program": "dft", "known_error": "In our tests on 21 metals, its reflectance near 633 nm missed the measured one by 4 percentage points in the median, but by 19 to 28 in copper, TiN and AuAl₂, and in an earlier test by 38 in VN."}, "notes": ["The spectrum is that of independent particles, without local fields or spin–orbit coupling. The free electrons' damping isn't calculated, but taken as 0.1 eV. The transitions between bands are smeared by 0.1 eV, and their lifetimes, which would smooth peaks and dips, are left out.", "A reflectance is a flat surface's at normal incidence, and the colour is that of its mirror reflection in daylight. They and ε are means over polarisations. The film is free-standing and has that mean ε, and the sunlight is AM1.5G. The sphere is far smaller than the wavelength, and a value for a range is a mean over photon energy. The dip is the lowest clear local minimum from 390 to 750 nm, and its place is only rough.", "These are the figures of the magnetic order that is given, and can change much with that order. The plasma energy and colour can be far off if the moments are false.", "The remaining notes are on the crystal's structure and ground state.", "r²SCAN puts the magnetic metals Cr, Fe and Co too low in energy beside many of their compounds, so one that has been made can seem unstable, most of all where that element is among its competing phases.", "r²SCAN can give a metal moments that are too large, or that the real one lacks, and can choose the wrong order."], "caution": "Some of these results are doubtful; see the notes after them.", "values": {"unscreened_plasma_energy_of_free_electrons_eV": null, "lowest_plasmon_eV": null, "interband_onset_eV": 0.87, "reflectance_percent": {"450 nm": 49, "550 nm": 54, "633 nm": 49, "650 nm": 49}, "permittivity_at_633_nm": {"ε1": 23, "ε2": 17}, "dip_in_reflectance": {"wavelength_nm": 420, "reflectance_percent": 48}, "interband_ε2": {"0.5 eV": 0.01, "0.75 eV": 0.21, "1 eV": 8.0, "1.25 eV": 23, "1.5 eV": 17, "2 eV": 17, "3 eV": 20, "5 eV": 12}, "colour_CIELAB": {"L*": 78, "a*": -7, "b*": 3, "C*": 7}, "sunlight_absorbed_by_an_opaque_piece_percent": 49, "daylight_through_a_10_nm_film_percent": 15, "absorption_of_a_small_sphere_in_water_um2_per_um3": {"400 to 700 nm": 6.8, "700 to 1350 nm": 2.2}, "mean_interband_ε2_from_800_to_2500_nm": 11}, "structure": {"cell": {"a": 6.089}, "sites": [["Ta", "4a", 0, 0, 0], ["Co", "4c", 0.25, 0.25, 0.25], ["Rh", "4d", 0.75, 0.75, 0.75], ["Ga", "4b", 0.5, 0.5, 0.5]], "relaxed_in": "r²SCAN", "starting_structure": "a calculated one from the Alexandria database"}, "ground_state": {"method": "r²SCAN", "program": "dft", "energy_above_hull_meV_per_atom": 38, "magnetic_order": "ferromagnetic"}, "notes_on_the_results": {"notes": ["In this method it is a semimetal, whose few free carriers depend on how the Fermi level is smeared. Their plasma energy comes out about 1.5 eV, which is too rough to count as a value, and the plasmon gets none either.", "Up to 8 eV, the mean ε₂ of the transitions between bands has local peaks of 24 at 1.2 eV, 34 at 2.4 eV and 26 at 3.5 eV. It first reaches 1 at 0.87 eV.", "The absorption of a small sphere of it in water has no strong, clear peak between 0.5 and 5 eV, but rises to 43 μm² per μm³ by 5 eV. The sphere's plasmon needs ε₁ near −3.5 and a small ε₂.", "The remaining notes are on the crystal's structure and ground state.", "The crystal's relaxation moved far from the starting structure.", "The crystal's relaxation began in space group I-4m2 with 4 atoms in the primitive cell, and ended within 0.03 Å of the higher symmetry of space group F-43m.", "The gap depends on the magnetic order: on the k-points of the final runs in r²SCAN, an order with opposed spins at +16.5 meV per Co has a gap of about 0.3 eV, where the given order has none."]}, "run_times": {"this_property": ["r²SCAN single point with independent-particle optics (4 atoms, 4,608 k-points, 34 empty bands, k·p interpolation between the k-points, spin-polarised): 69 min on 4 vCPUs (AMD EPYC)."]}}